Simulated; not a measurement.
{"formula": "CuNbO3", "space_group": "P2_1/c", "property": "point defect", "of": {"defect": "C on O's site", "site": ["O", "4e", 0.0527, 0.0646, 0.8079]}, "method": {"name": "HSE06 supercell at one k-point, with the atoms held where r²SCAN left them after a search in PBEsol, and corrected for its size", "program": "VASP 6.6.1, with our DFT code for the band gap and the permittivities, and pydefect 0.10.1 for the correction"}, "notes": ["VASP then ran HSE06 on six of the defect's structures and on the perfect cell, with the atoms held. Those are the states that were stable in r²SCAN or might become so, and the hybrid hasn't tested any other charge. The valence-band top is the perfect cell's highest level, moved by r²SCAN's step from its k-point to the true top, and the gap of 1.8 eV is HSE06's by our DFT code.", "Only the nearest neighbours are listed, so longer bonds may be left out.", "The remaining notes are on the crystal's structure and ground state.", "A real form can lie above another if it is made at high pressure or temperature. DFT can also misrank two forms, as r²SCAN puts rutile above anatase, and hcp Co above bcc.", "r²SCAN binds monovalent Cu in oxides too weakly against divalent Cu and the metal, by about 0.1 eV for each Cu atom in our test against measurement. So it makes Cu₂O unstable against CuO and Cu, though the real one is stable.", "r²SCAN puts Cu's and Ag's filled d levels too high, so such a compound's gap is typically 0.8 to 1.5 eV too narrow, and can close."], "caution": "Some of these results are doubtful; see the notes after them.", "values": {"host_band_gap_eV": 1.82, "stable_charges": [2, 0, -1, -2], "further_charges_may_be_stable": true, "transition_levels": [{"charges": "+2/0", "above_valence_band_eV": 0.52, "below_conduction_band_eV": 1.3}, {"charges": "0/-1", "above_valence_band_eV": 0.81, "below_conduction_band_eV": 1.0}, {"charges": "-1/-2", "above_valence_band_eV": 1.17, "below_conduction_band_eV": 0.64}]}, "structure": {"cell": {"a": 5.65, "b": 5.115, "c": 7.685, "beta": 95.35}, "sites": [["Cu", "4e", 0.2403, 0.2303, 0.0025], ["Nb", "4e", 0.2584, 0.732, 0.2815], ["O", "4e", 0.0527, 0.0646, 0.8079], ["O", "4e", 0.247, 0.6215, 0.0056], ["O", "4e", 0.437, 0.0549, 0.1917]], "relaxed_in": "r²SCAN", "starting_structure": "a measured one from the Crystallography Open Database"}, "ground_state": {"method": "r²SCAN", "program": "our DFT code", "energy_above_hull_meV_per_atom": 73, "magnetic_order": "none"}, "notes_on_the_results": {"notes": ["Charges from +2 to −2 were calculated, in a supercell of 80 atoms whose images lie 10.2 Å apart. There, at one mean-value k-point, away from Γ, VASP relaxed 18 defect structures with PBEsol, and then, with r²SCAN, the best at each charge that the defect held. A relaxation stops, often at its first step in the second functional, once it is predicted to gain under 4 meV more in the first or 8 meV in the second, and that gain is counted. One that runs out of steps may have up to 50 meV left. The size correction (after Kumagai and Oba) uses a static permittivity of 35 to 54 by axis. Of three sites it is on the one that is lowest at a charge of −2, by 0.20 and 0.29 eV in PBEsol. Its other charges were started only there, and on another site its levels may differ. Of the six sites that O has, only three were calculated.", "As the Fermi level rises through the gap, the defect's charge goes from +2 to 0, then −1, then −2. (+2/0) lies 0.52 eV above the valence-band top and 1.30 eV below the conduction-band bottom. It takes more than one electron at once, but there the charge +1 lies 0.08 eV higher, so near that a negative U isn't shown. (0/−1) lies 0.81 eV above the valence-band top and 1.00 eV below the conduction-band bottom. (−1/−2) lies 1.17 eV above the valence-band top and 0.64 eV below the conduction-band bottom.", "Counting from the valence-band top, the study from r²SCAN's energies, in the same gap, has (+2/0) at 0.49 eV; (0/−1) at 1.22 eV; (−1/−2) at 1.42 eV.", "At a charge of −2, it has 3 Cu at 1.89 to 2.09 Å and 2 Nb at 1.98 to 2.01 Å, where O had 2 Nb at 1.93 to 2.10 Å and 1 Cu at 1.94 Å, and 2 Cu atoms have moved 0.8 Å towards the defect's site. At a charge of −1, with one unpaired electron and 49% of the atoms' spin on two Cu, it has 3 Cu at 1.88 to 2.13 Å and 2 Nb at 2.00 to 2.06 Å, where O had 2 Nb at 1.93 to 2.10 Å and 1 Cu at 1.94 Å, and 2 Cu atoms have moved 0.7 Å towards the defect's site. At a charge of 0, it has 3 Cu at 1.86 to 2.14 Å and 2 Nb at 2.04 to 2.14 Å, where O had 2 Nb at 1.93 to 2.10 Å and 1 Cu at 1.94 Å, and 2 Cu atoms have moved 0.8 Å towards the defect's site. At a charge of +2, it has 1 O at 1.35 Å, 1 Cu at 1.87 Å and 1 Nb at 2.27 Å, where O had 2 Nb at 1.93 to 2.10 Å and 1 Cu at 1.94 Å (of which 1 Nb is now 2.25 Å away), and lies 0.7 Å off the site, and one O atom has moved 0.7 Å towards the defect's site.", "At a charge of +2, HSE06 leaves a force of 1.0 eV/Å, net of any in the perfect cell, on an atom, so that state might gain up to some tenths of an eV by relaxing.", "Not every starting structure settled in the search for a distortion that traps a hole at a charge of −2, so a lower state at a charge of −1 may have been missed.", "The remaining notes are on the crystal's structure and ground state.", "The crystal's relaxation began in space group Pc with 20 atoms in the primitive cell, and ended within 0.03 Å of the higher symmetry of space group P2_1/c.", "Another structure of this formula, a measured one (COD 1530352) in space group C2/m, lies 41 meV per atom below the crystal."], "on_the_method": {"known_error": "Only two deep acceptors' levels were checked, which were 0.06 and 0.13 eV deeper than measured."}}, "run_times": {"this_property": ["Our DFT code, r²SCAN single point (20 atoms, 48 k-points): 16 s on 4 vCPUs (Intel Xeon).", "Our DFT code, r²SCAN single point (20 atoms, 168 k-points): 8 s on 16 vCPUs (AMD EPYC).", "Our DFT code, HSE06 single point with band energies (20 atoms, 72 k-points, bands at 4 k-points): 2.9 min on 16 vCPUs (Intel Xeon).", "Our DFT code, r²SCAN single point with band energies (20 atoms, 80 k-points, bands at 4 k-points): 19 s on 4 vCPUs (Intel Xeon).", "Our DFT code, r²SCAN DFPT Γ-point phonons, permittivity and Born charges with their ground state (20 atoms, 96 k-points, further k-points of its own for the field's response): 1.9 min on 16 vCPUs (AMD EPYC).", "pydefect, finite-size charge corrections, 32 runs: 2 to 3 s each on 4 vCPUs, summing to 74 s.", "Its runs, timed or not, include those on the perfect crystal, and the semilocal search for the defect's structures."]}}